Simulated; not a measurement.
{"formula": "Pb2CdOsO6", "space_group": "P2_1/c", "property": "magnetic ground state among collinear orders", "method": {"name": "r²SCAN", "program": "dft", "known_error": "On oxides and halides that come out as metals without a U in our tests, it told rightly whether a magnet has a net moment or is an antiferromagnet in 25 of 44, and gave moments to 32 of 38 that have no magnetic order. Its competing phases and elements may have used any of our builds. Put on one zero, their energies agreed within 0.13 meV per atom in nine of ten, but about one magnetic run in fifty ended in another state."}, "notes": ["The moments are spins alone, and a site's is that within a sphere whose radius is about 0.4 of its atom's shortest bond. That holds only a third to three quarters of a 4d or 5d ion's spin.", "A label such as O1 counts that element's sites, in the structure's order.", "The values with spin–orbit coupling rest on a further run, with no atom moved and the spins started along c. All the others leave it out.", "The polarisation is averaged over about 0.1 eV.", "Without a U, r²SCAN can turn an insulating oxide or halide with moments into a metal.", "The magnetic orders were compared without spin–orbit coupling, which is strong on Os, and can change which is lowest.", "r²SCAN can give a metal moments that are too large, or that the real one lacks, and can choose the wrong order."], "caution": "Some of these results are doubtful; see the notes after them.", "structure": {"cell": {"a": 5.691, "b": 5.895, "c": 9.922, "beta": 124.65}, "sites": [["Pb", "4e", 0.2381, 0.0409, 0.7446], ["Cd", "2a", 0, 0, 0], ["Os", "2d", 0.5, 0, 0.5], ["O", "4e", 0.184, 0.1801, 0.4624], ["O", "4e", 0.2689, 0.7324, 0.447], ["O", "4e", 0.3627, 0.0393, 0.2722]], "relaxed_in": "r²SCAN", "starting_structure": "a calculated one from the Alexandria database"}, "values": {"magnetic_order": "ferromagnetic", "kind_of_order_is_decided_in_this_method": true, "net_moment_μB_per_formula_unit": 2.0, "magnetisation_T": 0.17, "site_moments_μB": {"Os": 0.97, "O1": 0.06, "O2": 0.06, "O3": 0.05}, "spin_polarisation_at_fermi_level_percent": 100, "whole_band_gap_of_the_insulating_spin_eV": 1.3, "with_spin_orbit": {"sizes_of_spin_moments_μB": {"Os": 0.92}, "net_spin_moment_μB_per_formula_unit": 1.91}, "without_it_on_the_same_k_points": {"sizes_of_spin_moments_μB": {"Os": 0.97}, "net_spin_moment_μB_per_formula_unit": 2.0}, "list_of_orders": [{"order": "parallel spins", "energy_meV_per_magnetic_atom": 0}, {"order": "spins opposed in none of the Os–Os pairs at 5.69 Å, 1/4 at 5.77 Å and half at 5.90 Å", "energy_meV_per_magnetic_atom": 23}, {"order": "spins opposed in none of the Os–Os pairs at 5.69 Å, half at 5.77 Å and none at 5.90 Å", "energy_meV_per_magnetic_atom": 31}, {"order": "spins opposed in none of the Os–Os pairs at 5.69 Å, half at 5.77 Å and all at 5.90 Å", "energy_meV_per_magnetic_atom": 47}, {"order": "spins opposed in all of the Os–Os pairs at 5.69 Å, half at 5.77 Å and none at 5.90 Å", "energy_meV_per_magnetic_atom": 63}]}, "ground_state": {"method": "r²SCAN", "program": "dft", "energy_above_hull_meV_per_atom": 0}, "notes_on_the_results": {"notes": ["By their coarse meshes of k-points, the list's energies can be several meV off.", "This is the lowest state found from ten collinear starts. The list's distances and energies, per Os, are from rougher runs with fewer k-points, on the structure relaxed from parallel spins. With the two compared states relaxed and with the full k-points, the best other state lies 19.6 meV per Os higher. The best other state turns over less often than the simplest orders do, as with two layers up and two down, or unevenly, as with one spin in four. Against parallel spins, the lowest of the simplest lies at +56 meV per Os with the full k-points. The list leaves out further states, from +63 up.", "It is a half-metal, with its gap in the minority spin."]}}